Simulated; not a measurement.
{"formula": "C6H14N2O2Si", "space_group": "P-1", "property": "electric field gradients and quadrupole couplings", "method": {"name": "r²SCAN+rVV10", "program": "dft", "known_error": "In our tests on 74 crystals, 83 quadrupole couplings of various elements lay typically 10% from the measured ones, and within 25% four times in five, though small ones can be far off."}, "notes": ["The gradients are for atoms at rest. Vzz is the tensor's principal value of largest size. A coupling is the size of eQVzz/h, for the isotope's tabulated quadrupole moment Q (Stone, IAEA, INDC(NDS)-0833, 2021). A site's number counts its element's sites in the structure's order.", "Our tests had no ²H, and no ¹⁴N in a molecule. Where water or a CH₃, NH₃ or NH₄ group turns, a measured coupling is an average, and can be far smaller.", "The remaining notes are on the crystal's structure and ground state.", "In a crystal of molecules, the gap in r²SCAN+rVV10 was typically 35 to 45% narrower than by G₀W₀ in our tests."], "caution": "Some of these results are doubtful; see the notes after them.", "structure": {"cell": {"a": 6.889, "b": 7.248, "c": 10.456, "alpha": 90.79, "beta": 83.31, "gamma": 63.66}, "sites": [["N", "2i", 0.0713, 0.2193, 0.3862], ["N", "2i", 0.3146, 0.3447, 0.0206], ["H", "2i", -0.0343, 0.7649, 0.0493], ["H", "2i", 0.0768, 0.3202, 0.6854], ["H", "2i", 0.1366, 0.0593, 0.6612], ["H", "2i", 0.1929, 0.7263, 0.1272], ["H", "2i", 0.1858, 0.5833, 0.7748], ["H", "2i", 0.1649, 0.8359, 0.9749], ["H", "2i", 0.2706, 0.7859, 0.3959], ["H", "2i", 0.2638, 0.0158, 0.1342], ["H", "2i", 0.2991, 0.5318, 0.3993], ["H", "2i", 0.3144, 0.1491, 0.5779], ["H", "2i", 0.3175, 0.6582, 0.5415], ["H", "2i", 0.403, 0.3329, 0.7851], ["H", "2i", 0.445, 0.5566, 0.8014], ["H", "2i", 0.4027, 0.9558, 0.8287], ["Si", "2i", 0.3564, 0.1353, 0.1972], ["C", "2i", 0.0059, 0.2392, 0.5074], ["C", "2i", 0.1406, 0.7228, 0.0333], ["C", "2i", 0.1447, 0.1894, 0.613], ["C", "2i", 0.2351, 0.6795, 0.4562], ["C", "2i", 0.262, 0.5133, 0.9654], ["C", "2i", 0.328, 0.4936, 0.8231], ["O", "2i", 0.2416, 0.3795, 0.1576], ["O", "2i", 0.3043, 0.1422, 0.3568]], "relaxed_in": "r²SCAN+rVV10", "starting_structure": "a measured one from the Crystallography Open Database"}, "values": {"sites": {"N1": {"Vzz_1e21_V_per_m2": 11.0, "asymmetry": 0.93, "Vzz_axis": "at 58° to its shortest bond (to C)", "isotope": "14N", "quadrupole_coupling_size_MHz": 5.42, "highest_NQR_line_MHz": 5.33}, "N2": {"Vzz_1e21_V_per_m2": 11.0, "asymmetry": 0.86, "Vzz_axis": "at 58° to its shortest bond (to C)", "isotope": "14N", "quadrupole_coupling_size_MHz": 5.44, "highest_NQR_line_MHz": 5.25}, "H1": {"Vzz_1e21_V_per_m2": 2.72, "asymmetry": 0.02, "isotope": "2H", "quadrupole_coupling_size_MHz": 0.188, "highest_NQR_line_MHz": 0.142}, "H2": {"Vzz_1e21_V_per_m2": 2.73, "asymmetry": 0.04, "isotope": "2H", "quadrupole_coupling_size_MHz": 0.189, "highest_NQR_line_MHz": 0.143}, "H3": {"Vzz_1e21_V_per_m2": 2.75, "asymmetry": 0.03, "isotope": "2H", "quadrupole_coupling_size_MHz": 0.19, "highest_NQR_line_MHz": 0.144}, "H4": {"Vzz_1e21_V_per_m2": 2.84, "asymmetry": 0.03, "isotope": "2H", "quadrupole_coupling_size_MHz": 0.196, "highest_NQR_line_MHz": 0.149}, "H5": {"Vzz_1e21_V_per_m2": 2.65, "asymmetry": 0.04, "isotope": "2H", "quadrupole_coupling_size_MHz": 0.183, "highest_NQR_line_MHz": 0.139}, "H6": {"Vzz_1e21_V_per_m2": 2.83, "asymmetry": 0.05, "isotope": "2H", "quadrupole_coupling_size_MHz": 0.195, "highest_NQR_line_MHz": 0.149}, "H7": {"Vzz_1e21_V_per_m2": 2.76, "asymmetry": 0.03, "isotope": "2H", "quadrupole_coupling_size_MHz": 0.191, "highest_NQR_line_MHz": 0.145}, "H8": {"Vzz_1e21_V_per_m2": 1.43, "asymmetry": 0.04, "isotope": "2H", "quadrupole_coupling_size_MHz": 0.099, "highest_NQR_line_MHz": 0.075}, "H9": {"Vzz_1e21_V_per_m2": 2.75, "asymmetry": 0.04, "isotope": "2H", "quadrupole_coupling_size_MHz": 0.19, "highest_NQR_line_MHz": 0.145}, "H10": {"Vzz_1e21_V_per_m2": 2.81, "asymmetry": 0.02, "isotope": "2H", "quadrupole_coupling_size_MHz": 0.195, "highest_NQR_line_MHz": 0.147}, "H11": {"Vzz_1e21_V_per_m2": 2.84, "asymmetry": 0.03, "isotope": "2H", "quadrupole_coupling_size_MHz": 0.196, "highest_NQR_line_MHz": 0.148}, "H12": {"Vzz_1e21_V_per_m2": 2.86, "asymmetry": 0.03, "isotope": "2H", "quadrupole_coupling_size_MHz": 0.197, "highest_NQR_line_MHz": 0.149}, "H13": {"Vzz_1e21_V_per_m2": 2.75, "asymmetry": 0.04, "isotope": "2H", "quadrupole_coupling_size_MHz": 0.19, "highest_NQR_line_MHz": 0.144}, "H14": {"Vzz_1e21_V_per_m2": 1.41, "asymmetry": 0.02, "isotope": "2H", "quadrupole_coupling_size_MHz": 0.097, "highest_NQR_line_MHz": 0.074}, "Si": {"Vzz_1e21_V_per_m2": -4.38, "asymmetry": 0.86}, "C1": {"Vzz_1e21_V_per_m2": 3.42, "asymmetry": 0.16}, "C2": {"Vzz_1e21_V_per_m2": 0.9, "asymmetry": 0.3}, "C3": {"Vzz_1e21_V_per_m2": 0.96, "asymmetry": 0.82}, "C4": {"Vzz_1e21_V_per_m2": 0.83, "asymmetry": 0.43}, "C5": {"Vzz_1e21_V_per_m2": 3.43, "asymmetry": 0.2}, "C6": {"Vzz_1e21_V_per_m2": 0.93, "asymmetry": 0.33}, "O1": {"Vzz_1e21_V_per_m2": 19.2, "asymmetry": 0.35, "isotope": "17O", "quadrupole_coupling_size_MHz": 11.9, "highest_NQR_line_MHz": 3.49}, "O2": {"Vzz_1e21_V_per_m2": 19.3, "asymmetry": 0.24, "isotope": "17O", "quadrupole_coupling_size_MHz": 11.9, "highest_NQR_line_MHz": 3.54}}}, "ground_state": {"method": "r²SCAN+rVV10", "program": "dft", "energy_above_hull_meV_per_atom": 368, "magnetic_order": "none"}, "notes_on_the_results": {"notes": ["By Löwdin's projections, N1's p orbital along the axis of Vzz holds 0.88 electrons, and the two across it 1.39 each on average; N2's p orbital along the axis of Vzz holds 0.88 electrons, and the two across it 1.39 each on average. These counts move charge from anions to cations, so they compare only between sites with like neighbours, and to about 0.03 electron. In our tests such counts followed large changes of a gradient, but not always those of about 10%.", "Where the asymmetry is near 1, Vzz's sign and axis say little.", "The remaining notes are on the crystal's structure and ground state.", "Its volume ends 8% smaller than in the measured structure from which it began. The calculation leaves out thermal and zero-point expansion."]}, "run_times": {"this_property": ["r²SCAN+rVV10 single point with electric field gradients (50 atoms, 90 k-points): 19 s on 16 vCPUs (AMD EPYC).", "r²SCAN+rVV10 single point (50 atoms, 90 k-points): 25 s on 16 vCPUs (AMD EPYC).", "Together these used 12 vCPU-minutes."]}}